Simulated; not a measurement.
{"formula": "Pt2Cu5Zn", "space_group": "Pbam", "property": "electric field gradients and quadrupole couplings", "method": {"name": "r²SCAN", "program": "dft", "known_error": "These runs use's own PAW data, which differ from the ground state's."}, "notes": ["The gradients are for atoms at rest. Vzz is the tensor's principal value of largest size. A coupling is the size of eQVzz/h, for the isotope's tabulated quadrupole moment Q (Stone, IAEA, INDC(NDS)-0833, 2021). A site's number counts its element's sites in the structure's order.", "Spin–orbit coupling is left out, which can move the gradients at and beside Pt. In our tests it moved some heavy elements' by next to nothing, and Bi's in Bi₂Se₃ by over half.", "We haven't compared a gradient at Pt with measurement, so the known error doesn't cover it."], "caution": "Some of these results are doubtful; see the notes after them.", "values": {"sites": {"Pt": {"Vzz_1e21_V_per_m2": -4.43, "asymmetry": 0.09, "Vzz_axis": "at 90° to its shortest bond (to Zn)"}, "Cu1": {"Vzz_1e21_V_per_m2": 3.91, "asymmetry": 0.18, "isotope": "63Cu", "quadrupole_coupling_size_MHz": 20.8, "highest_NQR_line_MHz": 10.5}, "Cu2": {"Vzz_1e21_V_per_m2": 3.77, "asymmetry": 0.2, "isotope": "63Cu", "quadrupole_coupling_size_MHz": 20.1, "highest_NQR_line_MHz": 10.1}, "Cu3": {"Vzz_1e21_V_per_m2": 3.19, "asymmetry": 0.09, "isotope": "63Cu", "quadrupole_coupling_size_MHz": 16.9, "highest_NQR_line_MHz": 8.48}, "Zn": {"Vzz_1e21_V_per_m2": 5.29, "asymmetry": 0.01, "isotope": "67Zn", "quadrupole_coupling_size_MHz": 15.6, "highest_NQR_line_MHz": 4.68}}}, "structure": {"cell": {"a": 5.256, "b": 10.508, "c": 3.674}, "sites": [["Pt", "4g", 0.2432, 0.3766, 0], ["Cu", "2b", 0, 0, 0.5], ["Cu", "4g", 0.2406, 0.128, 0], ["Cu", "4h", 0.0077, 0.7514, 0.5], ["Zn", "2d", 0, 0.5, 0.5]], "relaxed_in": "r²SCAN", "starting_structure": "a calculated one from the Alexandria database"}, "ground_state": {"method": "r²SCAN", "program": "dft", "energy_above_hull_meV_per_atom": 0, "magnetic_order": "none"}, "notes_on_the_results": {"notes": ["Among the atoms of Pt, Vzz lies along 2 different directions.", "By Löwdin's projections in the DFT code, Pt's d orbitals hold 9.30 electrons, and dxy + dx²−y² − (dxz + dyz)/2 − dz² is 0.00, with z along the axis of Vzz. These counts move charge from anions to cations, so they compare only between sites with like neighbours, and to about 0.03 electron. A positive imbalance makes Vzz more positive, but uneven p orbitals, which aren't counted, often outweigh it.", "The gradient at Pt is what is left of large parts that cancel.", "At Cu1, Cu2, Cu3 and Zn, a coarser mesh of k-points may change the gradient by up to a quarter, or by 0.04 × 10²¹ V/m² where it is small."]}, "run_times": {"this_property": ["r²SCAN single point with electric field gradients (16 atoms, 900 k-points): 2.6 min on 4 vCPUs (Intel Xeon).", "r²SCAN single point with electric field gradients on a coarser k-mesh as a check (16 atoms, 420 k-points): 57 s on 4 vCPUs (Intel Xeon).", "r²SCAN single point (16 atoms, 420 k-points): 65 s on 16 vCPUs (Intel Xeon).", "Together these used 31 vCPU-minutes."]}}